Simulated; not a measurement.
{"formula": "BaCaZn2Sn2", "space_group": "P-3m1", "property": "relaxed structure and formation energy", "method": {"name": "r²SCAN", "program": "dft", "known_error": "On alloys and other crystals with few anions or none in our tests, it missed measured formation enthalpies by 0.05 eV per atom and volumes by 1.5% on average. Its competing phases and elements may have used any of our builds. Put on one zero, their energies agreed within 0.13 meV per atom in nine of ten, but about one magnetic run in fifty ended in another state."}, "notes": ["A learned potential took the relaxation's first steps, and DFT finished it. No distortion of lower symmetry was looked for, except any that an order of spins or orbitals brings, so the crystal may be unstable against one.", "The values with spin–orbit coupling rest on a further run, with no atom moved. All the others leave it out.", "The hull is built from a list of measured and predicted phases of these elements, in the same method. Most of those were relaxed by a learned potential and then loosely by DFT, which in a few left the potential's cell as it was.", "The states at the Fermi level are averaged over about 0.1 eV.", "The formation energy is relative to bcc Ba, fcc Ca, hcp Zn and grey Sn.", "Our list of phases has no other structure of this formula, so none was compared.", "r²SCAN puts grey tin, the reference for Sn, about 0.1 eV per atom too far below white tin, the metal (against the real difference in Mehl et al., arXiv:2010.07168). So a metal's formation energy can be about 0.1 eV too high for each Sn atom, as our fit to measured intermetallics also finds, with a wide scatter. That changes its energy above the hull only where elemental Sn is a competing phase."], "structure": {"cell": {"a": 4.634, "c": 9.01}, "sites": [["Ba", "1a", 0, 0, 0], ["Ca", "1b", 0, 0, 0.5], ["Zn", "2d", "1/3", "2/3", 0.2964], ["Sn", "2d", "1/3", "2/3", 0.7281]], "relaxed_in": "r²SCAN", "before_relaxation": {"source": "a calculated one from the Open Quantum Materials Database", "space_group": "P-3m1", "cell": {"a": 4.695, "c": 8.811}, "sites": [["Ba", "1a", 0, 0, 0], ["Ca", "1b", 0, 0, 0.5], ["Zn", "2d", "1/3", "2/3", 0.3052], ["Sn", "2d", "1/3", "2/3", 0.7273]]}}, "values": {"formation_energy_eV_per_atom": -0.608, "energy_above_hull_meV_per_atom": 5, "cohesive_energy_eV_per_atom": 2.87, "band_gap_eV": 0.0, "states_at_fermi_level_per_eV_per_atom": 0.1, "unenhanced_sommerfeld_coefficient_mJ_per_K2_per_mol_of_atoms": 0.23, "density_g_per_cm3": 5.41, "volume_Å3_per_atom": 27.93, "magnetic_order": "none", "formation_energy_with_spin_orbit_eV_per_atom": -0.609, "band_gap_with_spin_orbit_eV": 0.0, "states_at_fermi_level_with_spin_orbit_per_eV_per_atom": 0.1, "dimensions_of_bonding": 3, "is_polar": false, "nearest_neighbours_Å": {"Zn–Sn": 2.68, "Ca–Zn": 3.24, "Ba–Sn": 3.63}, "neighbours": {"Ba": "6 Sn at 3.63 Å and 6 Zn at 3.78 Å", "Ca": "6 Zn at 3.24 Å and 6 Sn at 3.37 Å", "Zn": "3 Sn at 2.68 Å, 3 Ca at 3.24 Å and 3 Ba at 3.78 Å", "Sn": "3 Zn at 2.68 Å, 3 Ca at 3.37 Å and 3 Ba at 3.63 Å"}, "lowest_mixture_of_other_formulas": [{"formula": "BaZnSn", "space_group": "P6_3/mmc", "share_of_atoms": 0.5, "formation_energy_eV_per_atom": -0.636, "structure_is_from": "the Materials Project"}, {"formula": "CaZnSn", "space_group": "P6_3mc", "share_of_atoms": 0.5, "formation_energy_eV_per_atom": -0.59, "structure_is_from": "the Materials Project"}], "energy_above_that_mixture_meV_per_atom": 5}, "notes_on_the_results": {"notes": ["No lower state came from starting with parallel spins.", "It has no gap, as the valence and conduction bands overlap, by at least 0.47 eV.", "With spin–orbit coupling it has no gap, as the valence and conduction bands overlap by at least 0.62 eV. Without it there is none, as they overlap by at least 0.47 eV. The two overlaps come from different k-points, so a change in them needn't all be the coupling's."]}, "run_times": {"relaxation_and_ground_state": ["The learned potential PET-MAD, first guess at the structure, which DFT may not use (6 atoms): 13 s on 4 vCPUs (AMD EPYC).", "r²SCAN single point, 5 runs (6 atoms): from 7 s (243 k-points, light settings) to 19 s (243 k-points, spin-polarised, light settings) on 4 vCPUs (Intel Xeon), summing to 63 s.", "r²SCAN relaxation (6 atoms, 243 k-points, 6 steps): 19 s on 4 vCPUs (Intel Xeon).", "r²SCAN single point with band energies, 2 runs (6 atoms, 375 k-points): 21 s (bands at 11 k-points) and 30 s (bands at 161 k-points) on 4 vCPUs (Intel Xeon).", "r²SCAN single point with band energies (6 atoms, 375 k-points, bands at 574 k-points): 7 s on 16 vCPUs (AMD EPYC).", "r²SCAN single point with density of states (6 atoms, 196 k-points, 1,568-point k-mesh for the density of states): 27 s on 4 vCPUs (Intel Xeon).", "r²SCAN+SOC single point with density of states (6 atoms, 196 k-points, 1,568-point k-mesh for the density of states): 25 s on 16 vCPUs (Intel Xeon).", "r²SCAN+SOC single point with band energies (6 atoms, 196 k-points, bands at 9 k-points): 11 s on 16 vCPUs (Intel Xeon).", "Together these used 23 vCPU-minutes."]}}